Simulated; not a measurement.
{"material": "ScNi₅ on SiGe(110)", "family": "metallic compounds on silicon and germanium", "design": {"semiconductor": "SiGe", "face": "(110)", "contact": "ScNi5"}, "name": "ScNi₅ on SiGe(110)", "semiconductor": "SiGe", "semiconductor_face": "(110)", "contact": "ScNi5", "contact_structure": "relaxed from COD 1523295", "contact_space_group": "P6/mmm", "spin": "collinear, started from parallel moments", "terminating_element": null, "segregated_element": null, "method": "Periodic cells of alternating semiconductor and contact, each with two interfaces and its own orientation of the contact, which takes the strain. The learned potential PET-MAD chose each cell's endings and arrangement. Our DFT code then relaxed all but the semiconductor's middle in r²SCAN (PAW, 480 eV). A barrier joins r²SCAN's Fermi level to the bulk's HSE06 band edges through the electrostatic potential in that middle, with spin–orbit coupling in the valence edge. It and the interface energy are means of the cell's two interfaces. The interface energy is against the bulk semiconductor and the strained contact, whose strain energy is r²SCAN's, at the chemical potentials given, which are in the middle of any range that is left free, and against the pure element for any added atoms. What any stress in that crystal adds to their difference is taken out. The comparison with measurements doesn't test that strain energy. The interface energy with no reservoir has each cell at the potentials that favour it least, of those that the two crystals allow. A relaxation has settled once its forces are under 0.12 eV/Å and the next step promises under 0.03 eV, or once they are under 0.35 eV/Å and two steps have gained under 0.03 eV.", "check_against_measurements": {"summary": "This method failed its comparison with measurements on such contacts. Against published barriers of 12 compound contacts on Si and Ge, half of them sputtered nitrides and most with one reading, it was 0.30 eV off (root mean square). The difference between two contacts was 0.36 eV off, which is worse than the 0.26 eV of predicting none, and had the right sign in only 7 of 18 pairs that differ by 0.2 eV or more. Three of the nitrides, including the worst miss, had an amorphous layer at the interface, which the calculation lacks, but it fails without them too. SiGe and interface energies are unchecked. So these values are this method's, and aren't known to be a real contact's.", "properties": {}}, "notes": ["every interface is clean and at 0 K; the search lets the outer 3 to 4 Å of each crystal mix, which for a reactive metal can take up most or all of the contact, as that may be only 11 Å thick", "the search is short and can miss the lowest arrangement, and the barriers have no image lowering or band bending", "the k-mesh is shifted to leave out the zone's centre, so states at a band's very edge aren't sampled; a negative barrier means that the Fermi level lies in the band, and its size is rough", "VASP supplied the band edges' small steps from the k-mesh to the true extrema, and the spin–orbit shift", "SiGe is an ordered crystal, which stands for the alloy with equal parts"], "caution": "Some of these results are doubtful; see the notes after them.", "electron_barrier_eV": 0.62, "hole_barrier_eV": 0.42, "hse06_band_gap_eV": 1.03, "interface_energy_J_per_m2": -0.65, "interface_energy_with_no_reservoir_J_per_m2": -0.49, "values_are": "means over the cells", "cells_without_a_result": 0, "barrier_standard_error_eV": 0.07, "barrier_standard_error_is": "from the 0.14 eV by which such a contact's cells usually scatter", "chemical_potentials_against_the_elements_eV": {"Si": 0.01, "Ge": 0.01, "Sc": -0.83, "Ni": -0.15}, "cells": [{"contact_face": "(0001)", "contact_strains_percent": [-3.7, -5.7], "area_angstrom2": 87.0, "formula": "Ge52Ni84Sc18Si52", "electron_barrier_eV": 0.62, "hole_barrier_eV": 0.41, "interface_energy_J_per_m2": -1.04, "rough_electron_barriers_at_the_semiconductors_upper_and_lower_faces_from_the_field_in_its_middle_eV": [0.56, 0.68], "depth_of_the_deepest_atom_whose_bonding_differs_from_the_bulks_angstrom": 4.0, "k_mesh": [4, 2, 1], "largest_force_eV_per_angstrom": 0.069, "relaxation_settled": true, "thickest_mixed_layer_angstrom": 4.3, "contact_atoms": 102, "contact_atoms_over_3.6_angstrom_from_the_semiconductors": 39, "structure_from_the_learned_potential": {"lattice_angstrom": [[-7.841, 0.0, 0.0], [-3.921, -11.089, 0.0], [-1.769, -0.766, 37.438]], "species": ["Sc", "Sc", "Sc", "Sc", "Sc", "Si", "Ni", "Ni", "Ni", "Ni", "Ni", "Ni", "Ni", "Ni", "Ge", "Ni", "Si", "Ni", "Ni", "Si", "Ni", "Ge", "Ni", "Si", "Ni", "Ge", "Sc", "Ni", "Ni", "Ni", "Ni", "Ni", "Ni", "Ni", "Ni", "Ge", "Sc", "Ni", "Ge", "Ge", "Si", "Si", "Si", "Ge", "Ge", "Si", "Si", "Si", "Ge", "Si", "Si", "Ge", "Ge", "Ge", "Si", "Si", "Si", "Si", "Ge", "Ge", "Ge", "Ge", "Si", "Si", "Si", "Si", "Ge", "Ge", "Ge", "Ge", "Si", "Si", "Si", "Si", "Ge", "Ge", "Ge", "Ge", "Si", "Si", "Si", "Si", "Ge", "Ge", "Ge", "Ge", "Si", "Si", "Si", "Si", "Ge", "Ge", "Ge", "Ge", "Si", "Si", "Si", "Si", "Ge", "Ge", "Ge", "Ge", "Si", "Si", "Si", "Si", "Ge", "Ge", "Ge", "Ge", "Ge", "Ge", "Si", "Ge", "Ge", "Si", "Si", "Si", "Ge", "Ge", "Si", "Si", "Ge", "Sc", "Ge", "Ni", "Ni", "Si", "Ge", "Ni", "Ni", "Ni", "Ni", "Ge", "Ni", "Ni", "Ni", "Ni", "Ge", "Si", "Ni", "Si", "Si", "Si", "Si", "Ge", "Ni", "Ni", "Ni", "Ni", "Ni", "Ni", "Ni", "Ni", "Ni", "Ni", "Sc", "Sc", "Sc", "Sc", "Sc", "Ni", "Ni", "Ni", "Ni", "Ni", "Ni", "Ni", "Ni", "Ni", "Ni", "Ni", "Ni", "Ni", "Ni", "Ni", "Sc", "Sc", "Sc", "Sc", "Sc", "Ni", "Ni", "Ni", "Ni", "Ni", "Ni", "Ni", "Ni", "Ni", "Ni", "Ni", "Ni", "Ni", "Ni", "Ni", "Ni", "Ni", "Ni", "Ni", "Ni", "Ni", "Ni", "Ni", "Ni", "Ni"], "cartesian_positions_angstrom": [[-8.74, -3.367, -15.543], [-4.663, -5.678, -15.489], [-4.619, -9.981, -15.51], [-8.715, -7.961, -15.441], [-4.668, -1.239, -15.414], [-7.386, -5.669, -14.965], [-1.967, -1.106, -15.054], [-9.894, -10.135, -14.95], [-7.158, -10.102, -14.853], [-6.208, -3.6, -14.858], [-7.29, -1.219, -14.836], [-3.486, -3.529, -14.739], [-9.796, -5.625, -14.681], [-6.148, -7.664, -14.642], [-3.474, -7.735, -14.003], [-2.913, -1.867, -13.13], [-6.301, -0.222, -13.056], [-5.109, -9.232, -13.041], [-7.805, -2.777, -13.042], [-0.952, -0.604, -13.059], [-5.297, -2.249, -13.018], [-7.454, -8.872, -12.955], [-3.8, -5.602, -12.91], [-2.04, -3.988, -12.908], [-9.804, -9.048, -12.738], [-5.973, -4.559, -12.714], [-9.115, -6.598, -12.27], [-6.231, -6.909, -11.968], [-6.412, -10.783, -11.62], [-3.72, -7.64, -11.522], [-3.723, -10.337, -11.31], [-3.945, -3.798, -11.307], [-7.905, -4.447, -11.241], [-1.578, -2.28, -11.185], [-9.018, -10.754, -11.127], [-3.91, -1.589, -11.05], [-6.758, -1.901, -10.736], [-7.693, -8.631, -10.662], [-5.354, -8.768, -10.387], [-10.034, -8.854, -10.204], [-3.78, -5.846, -10.202], [-7.427, -6.276, -10.061], [-1.086, -0.448, -9.865], [-1.92, -4.195, -9.832], [-5.808, -4.367, -9.792], [-7.321, -10.683, -9.449], [-5.804, -8.365, -7.944], [-5.887, -2.761, -7.921], [-3.928, -6.808, -7.878], [-9.857, -8.246, -7.863], [-1.992, -2.898, -7.782], [-3.886, -1.379, -7.802], [-7.936, -1.429, -7.829], [-7.796, -7.009, -7.817], [-7.827, -5.554, -5.899], [-3.958, -5.522, -5.877], [-3.902, 0.014, -5.86], [0.021, -0.018, -5.893], [-9.798, -9.699, -5.927], [-5.836, -9.709, -5.917], [-5.902, -4.116, -5.899], [-1.97, -4.216, -5.82], [-5.881, -2.772, -3.921], [-1.96, -2.772, -3.921], [-5.881, -8.317, -3.921], [-9.802, -8.317, -3.921], [-7.841, -6.931, -3.921], [-3.921, -6.931, -3.921], [-3.921, -1.386, -3.921], [-7.841, -1.386, -3.921], [-3.921, 0.0, -1.96], [0.0, 0.0, -1.96], [-3.921, -5.545, -1.96], [-7.841, -5.545, -1.96], [-5.881, -4.158, -1.96], [-1.96, -4.158, -1.96], [-5.881, -9.703, -1.96], [-9.802, -9.703, -1.96], [-5.881, -8.317, 0.0], [-9.802, -8.317, 0.0], [-1.96, -2.772, 0.0], [-5.881, -2.772, 0.0], [-3.921, -1.386, 0.0], [-7.841, -1.386, 0.0], [-3.921, -6.931, 0.0], [-7.841, -6.931, 0.0], [-3.921, -5.545, 1.96], [-7.841, -5.545, 1.96], [0.0, 0.0, 1.96], [-3.921, 0.0, 1.96], [-5.881, -9.703, 1.96], [-9.802, -9.703, 1.96], [-1.96, -4.158, 1.96], [-5.881, -4.158, 1.96], [-1.96, -2.772, 3.921], [-5.881, -2.772, 3.921], [-9.802, -8.317, 3.921], [-5.881, -8.317, 3.921], [-3.921, -6.931, 3.921], [-7.841, -6.931, 3.921], [-7.841, -1.386, 3.921], [-3.921, -1.386, 3.921], [-0.004, 0.031, 5.832], [-3.919, 0.065, 5.827], [-7.841, -5.556, 5.902], [-3.938, -5.597, 5.934], [-1.984, -4.196, 5.856], [-5.866, -4.163, 5.912], [-9.807, -9.672, 5.907], [-5.882, -9.678, 5.911], [-4.001, -7.043, 7.869], [-7.815, -6.968, 7.849], [-1.982, -2.692, 7.718], [-7.803, -1.398, 7.758], [-3.877, -1.25, 7.787], [-5.772, -2.674, 7.828], [-5.912, -8.533, 8.053], [-9.852, -8.54, 8.071], [-3.849, -10.389, 9.152], [-1.853, -3.899, 9.762], [-7.126, -5.599, 9.843], [-4.792, -6.198, 10.111], [-7.792, -10.847, 9.816], [-9.839, -6.544, 9.94], [-5.522, -3.548, 10.043], [-5.884, -9.472, 10.147], [-9.731, -9.438, 10.216], [-0.852, -1.736, 10.39], [-7.697, -8.074, 10.782], [-7.654, -3.749, 11.071], [-3.684, -4.572, 11.224], [-0.081, 0.238, 11.376], [-2.432, -0.62, 11.56], [-3.721, -8.202, 11.387], [-7.752, -6.101, 12.013], [-7.899, -9.938, 12.144], [-5.431, -2.967, 12.322], [-9.491, -7.882, 12.404], [-2.762, -2.78, 12.439], [-10.128, -10.07, 12.555], [-5.759, -7.511, 12.055], [-1.91, -5.363, 12.502], [-4.531, -0.965, 12.562], [-5.709, -5.231, 12.524], [-5.596, -9.756, 12.568], [-7.474, -1.833, 12.521], [-7.759, -4.204, 13.71], [-3.805, -6.426, 13.348], [-0.006, 0.212, 13.983], [-1.318, -2.041, 14.215], [-7.79, -8.57, 14.196], [-9.085, -6.41, 14.335], [-9.102, -10.828, 14.359], [-3.918, -2.081, 14.396], [-5.136, -4.273, 14.431], [-5.184, -8.582, 14.362], [-6.541, -10.882, 14.868], [-6.49, -6.42, 14.852], [-10.47, -8.548, 14.895], [-2.575, -4.285, 14.964], [-6.459, -2.028, 14.986], [-2.575, -6.432, 16.471], [-6.494, -4.23, 16.429], [-2.561, -2.0, 16.407], [-10.422, -10.848, 16.375], [-6.497, -8.64, 16.4], [-4.534, -7.523, 16.431], [-8.444, -5.315, 16.403], [-4.527, -3.119, 16.492], [-0.614, -0.876, 16.293], [-8.454, -9.733, 16.388], [-8.446, -7.533, 16.399], [-4.532, -5.34, 16.473], [-8.439, -3.113, 16.32], [-4.527, -0.879, 16.445], [-4.538, -9.757, 16.355], [-10.412, -8.646, 18.419], [-6.509, -6.429, 18.424], [-2.564, -4.212, 18.436], [-6.46, -1.986, 18.446], [-6.472, -10.86, 18.394], [-9.104, -6.439, 18.447], [-5.206, -4.238, 18.476], [-1.204, -1.995, 18.365], [-9.095, -10.821, 18.412], [-5.178, -8.633, 18.415], [-3.892, -6.436, 18.49], [-7.798, -4.19, 18.422], [-3.856, -1.992, 18.431], [-3.865, -10.878, 18.383], [-7.801, -8.643, 18.441], [-2.588, -6.435, 20.486], [-6.505, -4.209, 20.503], [-2.532, -1.965, 20.36], [-10.377, -10.864, 20.438], [-6.477, -8.632, 20.419], [-4.524, -7.552, 20.507], [-8.469, -5.312, 20.425], [-4.546, -3.088, 20.448], [-0.57, -0.89, 20.424], [-8.43, -9.737, 20.48], [-8.448, -7.54, 20.503], [-4.554, -5.328, 20.51], [-8.442, -3.094, 20.454], [-4.499, -0.857, 20.402], [-4.506, -9.755, 20.377]]}, "structure_relaxed_in_r2scan": {"lattice_angstrom": [[-7.841, 0.0, 0.0], [-3.921, -11.089, 0.0], [-1.776, -0.755, 37.444]], "species": ["Sc", "Sc", "Sc", "Sc", "Sc", "Si", "Ni", "Ni", "Ni", "Ni", "Ni", "Ni", "Ni", "Ni", "Ge", "Ni", "Si", "Ni", "Ni", "Si", "Ni", "Ge", "Ni", "Si", "Ni", "Ge", "Sc", "Ni", "Ni", "Ni", "Ni", "Ni", "Ni", "Ni", "Ni", "Ge", "Sc", "Ni", "Ge", "Ge", "Si", "Si", "Si", "Ge", "Ge", "Si", "Si", "Si", "Ge", "Si", "Si", "Ge", "Ge", "Ge", "Si", "Si", "Si", "Si", "Ge", "Ge", "Ge", "Ge", "Si", "Si", "Si", "Si", "Ge", "Ge", "Ge", "Ge", "Si", "Si", "Si", "Si", "Ge", "Ge", "Ge", "Ge", "Si", "Si", "Si", "Si", "Ge", "Ge", "Ge", "Ge", "Si", "Si", "Si", "Si", "Ge", "Ge", "Ge", "Ge", "Si", "Si", "Si", "Si", "Ge", "Ge", "Ge", "Ge", "Si", "Si", "Si", "Si", "Ge", "Ge", "Ge", "Ge", "Ge", "Ge", "Si", "Ge", "Ge", "Si", "Si", "Si", "Ge", "Ge", "Si", "Si", "Ge", "Sc", "Ge", "Ni", "Ni", "Si", "Ge", "Ni", "Ni", "Ni", "Ni", "Ge", "Ni", "Ni", "Ni", "Ni", "Ge", "Si", "Ni", "Si", "Si", "Si", "Si", "Ge", "Ni", "Ni", "Ni", "Ni", "Ni", "Ni", "Ni", "Ni", "Ni", "Ni", "Sc", "Sc", "Sc", "Sc", "Sc", "Ni", "Ni", "Ni", "Ni", "Ni", "Ni", "Ni", "Ni", "Ni", "Ni", "Ni", "Ni", "Ni", "Ni", "Ni", "Sc", "Sc", "Sc", "Sc", "Sc", "Ni", "Ni", "Ni", "Ni", "Ni", "Ni", "Ni", "Ni", "Ni", "Ni", "Ni", "Ni", "Ni", "Ni", "Ni", "Ni", "Ni", "Ni", "Ni", "Ni", "Ni", "Ni", "Ni", "Ni", "Ni"], "cartesian_positions_angstrom": [[-8.73, -3.385, -15.534], [-4.663, -5.677, -15.484], [-4.625, -9.997, -15.496], [-8.702, -7.97, -15.437], [-4.66, -1.257, -15.384], [-7.383, -5.68, -14.952], [-1.951, -1.138, -15.029], [-9.89, -10.14, -14.952], [-7.15, -10.115, -14.861], [-6.216, -3.609, -14.846], [-7.286, -1.226, -14.842], [-3.473, -3.55, -14.74], [-9.789, -5.625, -14.674], [-6.154, -7.66, -14.605], [-3.504, -7.763, -14.021], [-2.904, -1.875, -13.098], [-6.292, -0.249, -13.059], [-5.149, -9.256, -13.026], [-7.825, -2.749, -13.045], [-0.944, -0.585, -13.028], [-5.296, -2.271, -12.998], [-7.468, -8.907, -12.952], [-3.782, -5.635, -12.91], [-2.049, -3.99, -12.882], [-9.817, -9.054, -12.764], [-5.99, -4.573, -12.719], [-9.105, -6.613, -12.317], [-6.172, -6.902, -11.916], [-6.431, -10.784, -11.575], [-3.726, -7.674, -11.525], [-3.682, -10.34, -11.325], [-3.953, -3.814, -11.319], [-7.927, -4.438, -11.263], [-1.562, -2.268, -11.164], [-9.01, -10.745, -11.161], [-3.908, -1.601, -11.006], [-6.768, -1.865, -10.726], [-7.669, -8.618, -10.687], [-5.331, -8.829, -10.338], [-10.0, -8.844, -10.208], [-3.807, -5.86, -10.225], [-7.479, -6.285, -10.082], [-1.086, -0.43, -9.853], [-1.945, -4.203, -9.845], [-5.836, -4.38, -9.816], [-7.379, -10.658, -9.438], [-5.78, -8.331, -7.917], [-5.898, -2.777, -7.914], [-3.904, -6.782, -7.881], [-9.839, -8.232, -7.859], [-1.995, -2.92, -7.782], [-3.893, -1.399, -7.813], [-7.965, -1.424, -7.821], [-7.782, -6.989, -7.811], [-7.832, -5.546, -5.886], [-3.957, -5.513, -5.866], [-3.9, 0.007, -5.87], [0.021, -0.014, -5.883], [-9.796, -9.698, -5.929], [-5.837, -9.708, -5.919], [-5.909, -4.118, -5.889], [-1.975, -4.209, -5.809], [-5.881, -2.772, -3.921], [-1.96, -2.772, -3.921], [-5.881, -8.317, -3.921], [-9.802, -8.317, -3.921], [-7.841, -6.931, -3.921], [-3.921, -6.931, -3.921], [-3.921, -1.386, -3.921], [-7.841, -1.386, -3.921], [-3.921, 0.0, -1.96], [0.0, 0.0, -1.96], [-3.921, -5.545, -1.96], [-7.841, -5.545, -1.96], [-5.881, -4.158, -1.96], [-1.96, -4.158, -1.96], [-5.881, -9.703, -1.96], [-9.802, -9.703, -1.96], [-5.881, -8.317, 0.0], [-9.802, -8.317, 0.0], [-1.96, -2.772, 0.0], [-5.881, -2.772, 0.0], [-3.921, -1.386, 0.0], [-7.841, -1.386, 0.0], [-3.921, -6.931, 0.0], [-7.841, -6.931, 0.0], [-3.921, -5.545, 1.96], [-7.841, -5.545, 1.96], [0.0, 0.0, 1.96], [-3.921, 0.0, 1.96], [-5.881, -9.703, 1.96], [-9.802, -9.703, 1.96], [-1.96, -4.158, 1.96], [-5.881, -4.158, 1.96], [-1.96, -2.772, 3.921], [-5.881, -2.772, 3.921], [-9.802, -8.317, 3.921], [-5.881, -8.317, 3.921], [-3.921, -6.931, 3.921], [-7.841, -6.931, 3.921], [-7.841, -1.386, 3.921], [-3.921, -1.386, 3.921], [0.007, 0.01, 5.851], [-3.905, 0.069, 5.816], [-7.847, -5.542, 5.895], [-3.942, -5.61, 5.925], [-2.001, -4.198, 5.857], [-5.865, -4.172, 5.9], [-9.798, -9.672, 5.913], [-5.866, -9.678, 5.917], [-4.004, -7.071, 7.864], [-7.807, -6.953, 7.84], [-2.004, -2.718, 7.726], [-7.818, -1.439, 7.779], [-3.883, -1.25, 7.774], [-5.765, -2.699, 7.816], [-5.939, -8.529, 8.054], [-9.832, -8.534, 8.067], [-3.834, -10.361, 9.145], [-1.858, -3.895, 9.791], [-7.103, -5.6, 9.835], [-4.752, -6.221, 10.113], [-7.778, -10.857, 9.802], [-9.849, -6.549, 9.932], [-5.488, -3.554, 10.042], [-5.892, -9.469, 10.151], [-9.704, -9.438, 10.217], [-0.773, -1.707, 10.333], [-7.7, -8.078, 10.779], [-7.62, -3.721, 11.018], [-3.69, -4.569, 11.248], [-0.063, 0.284, 11.38], [-2.393, -0.618, 11.507], [-3.705, -8.198, 11.435], [-7.766, -6.078, 11.985], [-7.872, -9.938, 12.148], [-5.446, -2.956, 12.316], [-9.468, -7.877, 12.419], [-2.766, -2.771, 12.435], [-10.11, -10.064, 12.556], [-5.769, -7.48, 12.054], [-1.932, -5.392, 12.515], [-4.505, -0.97, 12.518], [-5.726, -5.208, 12.522], [-5.58, -9.734, 12.552], [-7.515, -1.839, 12.501], [-7.816, -4.209, 13.676], [-3.833, -6.416, 13.407], [-0.006, 0.216, 13.971], [-1.328, -2.03, 14.183], [-7.79, -8.57, 14.186], [-9.087, -6.413, 14.354], [-9.081, -10.847, 14.346], [-3.936, -2.064, 14.387], [-5.146, -4.259, 14.422], [-5.163, -8.542, 14.342], [-6.534, -10.871, 14.852], [-6.505, -6.404, 14.844], [-10.465, -8.561, 14.885], [-2.575, -4.272, 14.955], [-6.465, -2.034, 14.954], [-2.577, -6.437, 16.459], [-6.493, -4.228, 16.443], [-2.563, -2.001, 16.398], [-10.418, -10.854, 16.368], [-6.495, -8.641, 16.388], [-4.538, -7.519, 16.436], [-8.45, -5.314, 16.425], [-4.529, -3.115, 16.488], [-0.613, -0.877, 16.285], [-8.456, -9.733, 16.39], [-8.442, -7.534, 16.408], [-4.527, -5.337, 16.455], [-8.439, -3.111, 16.313], [-4.527, -0.878, 16.437], [-4.539, -9.754, 16.343], [-10.412, -8.65, 18.428], [-6.512, -6.429, 18.432], [-2.568, -4.209, 18.438], [-6.459, -1.986, 18.453], [-6.472, -10.86, 18.396], [-9.114, -6.443, 18.455], [-5.206, -4.242, 18.478], [-1.21, -1.997, 18.362], [-9.084, -10.827, 18.417], [-5.183, -8.625, 18.419], [-3.886, -6.43, 18.49], [-7.805, -4.184, 18.427], [-3.86, -1.989, 18.429], [-3.868, -10.884, 18.372], [-7.795, -8.645, 18.442], [-2.593, -6.438, 20.502], [-6.504, -4.201, 20.51], [-2.53, -1.958, 20.363], [-10.379, -10.874, 20.437], [-6.479, -8.635, 20.446], [-4.528, -7.558, 20.515], [-8.468, -5.309, 20.431], [-4.543, -3.085, 20.462], [-0.564, -0.894, 20.425], [-8.443, -9.734, 20.482], [-8.447, -7.538, 20.518], [-4.557, -5.326, 20.502], [-8.443, -3.092, 20.467], [-4.493, -0.858, 20.415], [-4.51, -9.759, 20.386]]}}, {"contact_face": "(20-21)", "contact_strains_percent": [7.0, -2.1], "area_angstrom2": 87.0, "formula": "Ge56Ni72Sc17Si57", "electron_barrier_eV": 0.53, "hole_barrier_eV": 0.51, "interface_energy_J_per_m2": -0.53, "k_mesh": [4, 4, 1], "largest_force_eV_per_angstrom": 0.113, "relaxation_settled": true, "thickest_mixed_layer_angstrom": 3.0, "contact_atoms": 89, "contact_atoms_over_3.6_angstrom_from_the_semiconductors": 40, "structure_from_the_learned_potential": {"lattice_angstrom": [[7.841, 5.545, 0.0], [-7.841, 5.545, 0.0], [6.482, 0.476, 39.75]], "species": ["Ni", "Ni", "Ni", "Ni", "Ni", "Ni", "Ni", "Ni", "Ni", "Ni", "Sc", "Sc", "Ni", "Ni", "Si", "Si", "Ni", "Si", "Ni", "Ni", "Ni", "Ni", "Sc", "Sc", "Ge", "Ni", "Si", "Si", "Ge", "Ni", "Ni", "Ge", "Ni", "Ge", "Ge", "Si", "Si", "Ge", "Si", "Ge", "Si", "Ge", "Si", "Si", "Ge", "Ge", "Ge", "Ge", "Si", "Si", "Ge", "Si", "Si", "Si", "Ge", "Si", "Ge", "Ge", "Si", "Si", "Si", "Si", "Ge", "Ge", "Ge", "Ge", "Si", "Si", "Si", "Si", "Ge", "Ge", "Ge", "Ge", "Si", "Si", "Si", "Si", "Ge", "Ge", "Ge", "Ge", "Si", "Si", "Si", "Si", "Ge", "Ge", "Ge", "Ge", "Si", "Si", "Si", "Si", "Ge", "Ge", "Ge", "Ge", "Si", "Si", "Si", "Si", "Ge", "Ge", "Ge", "Ge", "Si", "Si", "Si", "Si", "Ge", "Ge", "Ge", "Ge", "Ge", "Si", "Ge", "Ge", "Si", "Ge", "Si", "Si", "Ge", "Si", "Si", "Ge", "Si", "Ge", "Si", "Ge", "Sc", "Ni", "Sc", "Ge", "Ge", "Ni", "Ge", "Si", "Ni", "Si", "Sc", "Ni", "Ge", "Ni", "Ni", "Ni", "Ni", "Ni", "Ni", "Ni", "Si", "Si", "Sc", "Sc", "Ni", "Ni", "Ni", "Ni", "Ni", "Ni", "Ni", "Ni", "Ni", "Ni", "Sc", "Sc", "Ni", "Ni", "Ni", "Ni", "Ni", "Ni", "Ni", "Ni", "Ni", "Ni", "Sc", "Sc", "Ni", "Ni", "Ni", "Ni", "Ni", "Ni", "Ni", "Ni", "Ni", "Ni", "Sc", "Sc", "Ni", "Ni", "Ni", "Ni", "Ni", "Ni", "Ni", "Ni", "Ni", "Ni", "Sc", "Sc"], "cartesian_positions_angstrom": [[4.486, 4.775, -17.606], [0.684, 7.501, -17.61], [-0.82, 5.638, -17.288], [6.979, 5.584, -17.348], [3.077, 8.388, -17.347], [1.098, 9.778, -17.306], [3.108, 2.815, -17.295], [5.009, 7.044, -17.297], [-2.466, 3.84, -17.044], [-6.324, 6.584, -17.008], [-1.878, 8.323, -16.848], [2.067, 5.473, -16.489], [-4.826, 4.68, -15.844], [-0.959, 1.879, -15.749], [5.442, 5.5, -15.68], [-0.598, 4.092, -15.684], [1.38, 2.995, -15.625], [1.622, 8.298, -15.595], [-4.421, 7.029, -15.336], [-2.325, 5.518, -15.21], [-0.226, 7.0, -15.326], [3.945, 3.82, -15.198], [-7.404, 5.265, -14.966], [-3.394, 2.741, -14.875], [-2.327, 7.653, -14.176], [1.925, 6.852, -13.872], [-4.145, 5.385, -13.833], [3.756, 5.639, -13.779], [1.763, 1.794, -13.686], [5.816, 4.559, -13.541], [2.062, 9.356, -13.529], [-1.252, 1.276, -13.484], [1.981, 4.273, -13.472], [-0.017, 5.546, -13.631], [0.044, 9.756, -12.12], [1.992, 7.903, -11.912], [-1.932, 8.301, -11.891], [-3.976, 4.073, -11.768], [-1.942, 2.766, -11.747], [4.002, 4.246, -11.702], [2.014, 2.88, -11.605], [-0.019, 4.175, -11.605], [0.008, 11.031, -9.996], [-3.912, 5.516, -9.853], [-1.974, 6.954, -9.857], [5.918, 6.921, -9.793], [-5.883, 6.88, -9.78], [1.962, 6.926, -9.748], [3.943, 5.581, -9.752], [-0.014, 5.59, -9.717], [-0.002, 9.727, -7.939], [-1.961, 8.326, -7.877], [1.96, 2.754, -7.833], [-1.943, 2.76, -7.833], [-3.894, 4.166, -7.856], [1.964, 8.358, -7.842], [3.92, 4.152, -7.828], [0.004, 4.153, -7.802], [-3.91, 5.548, -5.886], [-0.002, -0.018, -5.918], [0.004, 5.555, -5.865], [3.916, 5.546, -5.876], [1.962, 6.944, -5.889], [-1.952, 6.943, -5.898], [5.885, 6.92, -5.876], [-5.882, 6.918, -5.875], [-1.96, 8.317, -3.921], [1.96, 2.772, -3.921], [1.96, 8.317, -3.921], [-1.96, 2.772, -3.921], [-3.921, 4.158, -3.921], [0.0, 9.703, -3.921], [0.0, 4.158, -3.921], [3.921, 4.158, -3.921], [0.0, 0.0, -1.96], [3.921, 5.545, -1.96], [-3.921, 5.545, -1.96], [0.0, 5.545, -1.96], [-1.96, 6.931, -1.96], [-5.881, 6.931, -1.96], [1.96, 6.931, -1.96], [5.881, 6.931, -1.96], [1.96, 2.772, 0.0], [-1.96, 2.772, 0.0], [-1.96, 8.317, 0.0], [1.96, 8.317, 0.0], [0.0, 9.703, 0.0], [3.921, 4.158, 0.0], [-3.921, 4.158, 0.0], [0.0, 4.158, 0.0], [3.921, 5.545, 1.96], [0.0, 5.545, 1.96], [-7.841, 5.545, 1.96], [-3.921, 5.545, 1.96], [-5.881, 6.931, 1.96], [5.881, 6.931, 1.96], [-1.96, 6.931, 1.96], [1.96, 6.931, 1.96], [-1.96, 2.772, 3.921], [1.96, 8.317, 3.921], [1.96, 2.772, 3.921], [-1.96, 8.317, 3.921], [3.921, 4.158, 3.921], [0.0, 4.158, 3.921], [0.0, 9.703, 3.921], [-3.921, 4.158, 3.921], [-0.024, 5.537, 5.895], [-3.907, 5.506, 5.894], [3.908, 5.564, 5.882], [0.006, 0.02, 5.867], [5.888, 6.924, 5.872], [1.936, 6.924, 5.897], [-5.852, 6.918, 5.883], [-1.981, 6.949, 5.901], [-3.898, 4.038, 7.807], [-1.932, 2.655, 7.898], [0.014, 4.08, 7.821], [-0.021, 9.739, 7.826], [2.001, 2.771, 7.839], [3.859, 4.264, 7.892], [-2.001, 8.391, 7.852], [1.899, 8.308, 7.868], [5.924, 6.725, 9.842], [0.316, -0.134, 9.89], [-3.796, 5.518, 9.645], [-5.692, 6.922, 9.77], [0.029, 5.496, 9.734], [-1.888, 6.89, 9.725], [3.771, 5.546, 9.981], [1.676, 7.32, 10.056], [-1.749, 9.338, 10.886], [3.773, 7.64, 10.983], [1.477, 9.394, 12.372], [3.462, 3.674, 11.547], [-3.5, 4.51, 11.766], [-0.169, 7.046, 11.544], [-0.791, 4.514, 11.76], [-2.078, 2.341, 11.996], [-0.464, 0.535, 11.869], [-6.175, 7.06, 12.181], [2.548, 6.143, 12.777], [-0.182, 2.662, 13.13], [-1.079, 9.989, 13.463], [-2.093, 6.238, 13.102], [-4.673, 5.675, 13.314], [3.778, 8.378, 13.438], [2.068, 3.44, 13.448], [5.692, 6.543, 13.668], [4.387, 4.398, 13.734], [0.16, 5.165, 13.687], [-3.803, 7.73, 13.596], [-0.033, 7.395, 13.771], [-2.228, 4.044, 14.675], [-6.813, 6.375, 14.79], [-1.94, 8.099, 14.89], [1.992, 5.189, 15.14], [2.043, 7.62, 14.983], [0.312, 9.201, 15.193], [0.376, 3.485, 15.327], [-3.654, 6.381, 15.332], [-1.839, 10.531, 15.557], [4.06, 6.331, 15.254], [-5.053, 4.326, 15.357], [-1.342, 1.727, 15.749], [3.586, 3.55, 16.298], [-0.332, 6.348, 16.428], [0.14, 10.847, 16.93], [4.141, 8.165, 16.63], [-1.282, 8.933, 17.09], [2.524, 6.392, 17.062], [0.627, 2.075, 17.168], [-3.268, 4.871, 17.06], [-5.27, 6.142, 17.067], [-1.241, 3.562, 17.139], [-2.861, 7.133, 17.428], [1.152, 4.358, 17.387], [5.667, 6.273, 18.055], [1.829, 9.026, 17.918], [-5.233, 8.021, 18.542], [-1.42, 5.311, 18.639], [-6.804, 6.178, 18.91], [-2.965, 3.403, 18.796], [3.004, 4.84, 18.82], [-0.948, 7.587, 18.912], [-2.893, 8.991, 18.868], [1.002, 6.178, 18.887], [-0.564, 9.893, 19.154], [3.312, 7.143, 19.158], [0.274, 3.427, 19.742], [-3.761, 6.163, 19.768], [4.846, 5.244, 20.399], [0.974, 8.016, 20.351], [3.314, 3.38, 20.62], [-0.561, 6.166, 20.678], [5.254, 7.544, 20.612], [1.277, 10.296, 20.699], [7.212, 6.172, 20.639], [3.288, 8.985, 20.595], [-6.087, 7.055, 20.958], [-2.083, 4.302, 20.816], [2.457, 6.132, 21.495], [-1.462, 8.854, 21.457]]}, "structure_relaxed_in_r2scan": {"lattice_angstrom": [[7.841, 5.545, 0.0], [-7.841, 5.545, 0.0], [6.496, 0.468, 39.745]], "species": ["Ni", "Ni", "Ni", "Ni", "Ni", "Ni", "Ni", "Ni", "Ni", "Ni", "Sc", "Sc", "Ni", "Ni", "Si", "Si", "Ni", "Si", "Ni", "Ni", "Ni", "Ni", "Sc", "Sc", "Ge", "Ni", "Si", "Si", "Ge", "Ni", "Ni", "Ge", "Ni", "Ge", "Ge", "Si", "Si", "Ge", "Si", "Ge", "Si", "Ge", "Si", "Si", "Ge", "Ge", "Ge", "Ge", "Si", "Si", "Ge", "Si", "Si", "Si", "Ge", "Si", "Ge", "Ge", "Si", "Si", "Si", "Si", "Ge", "Ge", "Ge", "Ge", "Si", "Si", "Si", "Si", "Ge", "Ge", "Ge", "Ge", "Si", "Si", "Si", "Si", "Ge", "Ge", "Ge", "Ge", "Si", "Si", "Si", "Si", "Ge", "Ge", "Ge", "Ge", "Si", "Si", "Si", "Si", "Ge", "Ge", "Ge", "Ge", "Si", "Si", "Si", "Si", "Ge", "Ge", "Ge", "Ge", "Si", "Si", "Si", "Si", "Ge", "Ge", "Ge", "Ge", "Ge", "Si", "Ge", "Ge", "Si", "Ge", "Si", "Si", "Ge", "Si", "Si", "Ge", "Si", "Ge", "Si", "Ge", "Sc", "Ni", "Sc", "Ge", "Ge", "Ni", "Ge", "Si", "Ni", "Si", "Sc", "Ni", "Ge", "Ni", "Ni", "Ni", "Ni", "Ni", "Ni", "Ni", "Si", "Si", "Sc", "Sc", "Ni", "Ni", "Ni", "Ni", "Ni", "Ni", "Ni", "Ni", "Ni", "Ni", "Sc", "Sc", "Ni", "Ni", "Ni", "Ni", "Ni", "Ni", "Ni", "Ni", "Ni", "Ni", "Sc", "Sc", "Ni", "Ni", "Ni", "Ni", "Ni", "Ni", "Ni", "Ni", "Ni", "Ni", "Sc", "Sc", "Ni", "Ni", "Ni", "Ni", "Ni", "Ni", "Ni", "Ni", "Ni", "Ni", "Sc", "Sc"], "cartesian_positions_angstrom": [[4.476, 4.778, -17.611], [0.656, 7.506, -17.597], [-0.836, 5.639, -17.287], [6.975, 5.586, -17.354], [3.07, 8.395, -17.36], [1.106, 9.784, -17.305], [3.093, 2.804, -17.297], [5.005, 7.041, -17.312], [-2.469, 3.834, -17.029], [-6.367, 6.602, -17.0], [-1.89, 8.32, -16.818], [2.083, 5.493, -16.472], [-4.844, 4.66, -15.814], [-0.985, 1.891, -15.766], [5.441, 5.499, -15.671], [-0.595, 4.098, -15.666], [1.389, 3.004, -15.601], [1.634, 8.288, -15.575], [-4.38, 7.032, -15.359], [-2.334, 5.514, -15.204], [-0.205, 6.976, -15.328], [3.939, 3.836, -15.209], [-7.431, 5.26, -14.947], [-3.418, 2.754, -14.831], [-2.297, 7.641, -14.155], [1.957, 6.844, -13.857], [-4.159, 5.422, -13.813], [3.797, 5.655, -13.786], [1.8, 1.762, -13.685], [5.828, 4.539, -13.526], [2.063, 9.379, -13.515], [-1.308, 1.282, -13.494], [2.026, 4.255, -13.466], [0.008, 5.519, -13.63], [0.049, 9.738, -12.12], [1.963, 7.901, -11.902], [-1.908, 8.258, -11.874], [-4.0, 4.083, -11.769], [-1.954, 2.764, -11.739], [4.02, 4.244, -11.712], [2.021, 2.872, -11.605], [-0.025, 4.174, -11.597], [-0.002, 11.022, -9.991], [-3.92, 5.524, -9.832], [-1.981, 6.946, -9.834], [5.914, 6.921, -9.782], [-5.895, 6.88, -9.776], [1.963, 6.928, -9.737], [3.94, 5.582, -9.749], [-0.013, 5.592, -9.705], [-0.006, 9.726, -7.928], [-1.963, 8.327, -7.865], [1.959, 2.76, -7.832], [-1.946, 2.764, -7.827], [-3.902, 4.162, -7.849], [1.96, 8.355, -7.832], [3.918, 4.152, -7.829], [-0.0, 4.151, -7.8], [-3.91, 5.548, -5.885], [-0.003, -0.013, -5.914], [0.004, 5.554, -5.865], [3.915, 5.546, -5.876], [1.96, 6.942, -5.884], [-1.954, 6.941, -5.893], [5.882, 6.922, -5.874], [-5.882, 6.92, -5.876], [-1.96, 8.317, -3.921], [1.96, 2.772, -3.921], [1.96, 8.317, -3.921], [-1.96, 2.772, -3.921], [-3.921, 4.158, -3.921], [0.0, 9.703, -3.921], [0.0, 4.158, -3.921], [3.921, 4.158, -3.921], [0.0, 0.0, -1.96], [3.921, 5.545, -1.96], [-3.921, 5.545, -1.96], [0.0, 5.545, -1.96], [-1.96, 6.931, -1.96], [-5.881, 6.931, -1.96], [1.96, 6.931, -1.96], [5.881, 6.931, -1.96], [1.96, 2.772, 0.0], [-1.96, 2.772, 0.0], [-1.96, 8.317, 0.0], [1.96, 8.317, 0.0], [0.0, 9.703, 0.0], [3.921, 4.158, 0.0], [-3.921, 4.158, 0.0], [0.0, 4.158, 0.0], [3.921, 5.545, 1.96], [0.0, 5.545, 1.96], [-7.841, 5.545, 1.96], [-3.921, 5.545, 1.96], [-5.881, 6.931, 1.96], [5.881, 6.931, 1.96], [-1.96, 6.931, 1.96], [1.96, 6.931, 1.96], [-1.96, 2.772, 3.921], [1.96, 8.317, 3.921], [1.96, 2.772, 3.921], [-1.96, 8.317, 3.921], [3.921, 4.158, 3.921], [0.0, 4.158, 3.921], [0.0, 9.703, 3.921], [-3.921, 4.158, 3.921], [-0.02, 5.532, 5.894], [-3.911, 5.499, 5.891], [3.913, 5.556, 5.882], [-0.004, 0.028, 5.859], [5.882, 6.925, 5.868], [1.938, 6.917, 5.895], [-5.856, 6.911, 5.882], [-1.984, 6.935, 5.895], [-3.905, 4.036, 7.812], [-1.93, 2.65, 7.895], [0.019, 4.077, 7.82], [-0.046, 9.734, 7.802], [1.996, 2.76, 7.834], [3.856, 4.253, 7.895], [-2.002, 8.367, 7.848], [1.883, 8.315, 7.852], [5.907, 6.686, 9.857], [0.448, -0.3, 9.917], [-3.792, 5.522, 9.637], [-5.704, 6.91, 9.772], [0.046, 5.506, 9.725], [-1.887, 6.91, 9.776], [3.714, 5.558, 9.972], [1.619, 7.46, 10.106], [-1.775, 9.387, 10.834], [3.779, 7.657, 10.919], [1.495, 9.386, 12.424], [3.455, 3.72, 11.549], [-3.502, 4.511, 11.765], [-0.169, 6.992, 11.568], [-0.841, 4.503, 11.73], [-2.077, 2.348, 11.978], [-0.454, 0.539, 11.789], [-6.151, 7.079, 12.16], [2.542, 6.15, 12.737], [-0.167, 2.646, 13.109], [-1.062, 10.022, 13.43], [-2.073, 6.288, 13.113], [-4.659, 5.695, 13.305], [3.798, 8.346, 13.412], [2.065, 3.47, 13.463], [5.701, 6.559, 13.656], [4.417, 4.414, 13.697], [0.133, 5.141, 13.648], [-3.816, 7.75, 13.592], [0.006, 7.371, 13.796], [-2.232, 4.066, 14.623], [-6.8, 6.401, 14.759], [-1.924, 8.121, 14.867], [1.942, 5.258, 15.113], [2.071, 7.658, 14.974], [0.322, 9.207, 15.18], [0.363, 3.498, 15.319], [-3.607, 6.378, 15.32], [-1.839, 10.535, 15.54], [4.07, 6.337, 15.234], [-5.043, 4.366, 15.337], [-1.329, 1.728, 15.737], [3.577, 3.58, 16.256], [-0.35, 6.358, 16.416], [0.142, 10.875, 16.9], [4.15, 8.173, 16.628], [-1.267, 8.952, 17.083], [2.546, 6.403, 17.056], [0.627, 2.095, 17.164], [-3.275, 4.883, 17.065], [-5.265, 6.17, 17.041], [-1.256, 3.57, 17.12], [-2.847, 7.15, 17.416], [1.138, 4.385, 17.37], [5.654, 6.268, 18.042], [1.838, 9.053, 17.904], [-5.233, 8.036, 18.525], [-1.428, 5.314, 18.63], [-6.785, 6.172, 18.897], [-2.973, 3.412, 18.8], [2.994, 4.846, 18.814], [-0.963, 7.592, 18.913], [-2.898, 9.01, 18.846], [1.001, 6.194, 18.871], [-0.545, 9.898, 19.151], [3.31, 7.145, 19.163], [0.269, 3.424, 19.732], [-3.767, 6.156, 19.745], [4.841, 5.24, 20.401], [0.962, 8.019, 20.347], [3.326, 3.373, 20.608], [-0.562, 6.161, 20.674], [5.251, 7.537, 20.605], [1.269, 10.292, 20.711], [7.216, 6.188, 20.629], [3.286, 8.979, 20.598], [-6.079, 7.049, 20.95], [-2.076, 4.285, 20.832], [2.433, 6.105, 21.513], [-1.48, 8.846, 21.454]]}}, {"contact_face": "(10-11)", "contact_strains_percent": [6.6, -4.0], "area_angstrom2": 108.7, "formula": "Ge70Ni87Sc18Si69", "electron_barrier_eV": 0.73, "hole_barrier_eV": 0.3, "interface_energy_J_per_m2": -0.44, "k_mesh": [4, 2, 1], "largest_force_eV_per_angstrom": 0.058, "relaxation_settled": true, "thickest_mixed_layer_angstrom": 4.8, "contact_atoms": 105, "contact_atoms_over_3.6_angstrom_from_the_semiconductors": 43, "structure_from_the_learned_potential": {"lattice_angstrom": [[-7.841, 5.545, 0.0], [-3.921, -11.089, 0.0], [0.515, -7.131, 37.664]], "species": ["Ni", "Ni", "Ni", "Ni", "Ni", "Ni", "Ni", "Ni", "Ni", "Ni", "Ni", "Ni", "Sc", "Sc", "Sc", "Sc", "Ni", "Ni", "Ni", "Ni", "Ni", "Ni", "Ni", "Ni", "Ge", "Ni", "Ni", "Si", "Si", "Ge", "Ni", "Ge", "Ge", "Si", "Si", "Ni", "Si", "Ni", "Ge", "Ni", "Sc", "Si", "Ni", "Si", "Ge", "Si", "Ge", "Ge", "Ge", "Si", "Ge", "Ge", "Ge", "Si", "Ge", "Si", "Ge", "Si", "Si", "Ge", "Si", "Si", "Si", "Si", "Si", "Si", "Ge", "Ge", "Ge", "Ge", "Ge", "Si", "Si", "Si", "Si", "Si", "Ge", "Ge", "Ge", "Ge", "Ge", "Si", "Si", "Si", "Si", "Si", "Ge", "Ge", "Ge", "Ge", "Ge", "Si", "Si", "Si", "Si", "Si", "Ge", "Ge", "Ge", "Ge", "Ge", "Si", "Si", "Si", "Si", "Si", "Ge", "Ge", "Ge", "Ge", "Ge", "Si", "Si", "Si", "Si", "Si", "Ge", "Ge", "Ge", "Ge", "Ge", "Si", "Si", "Si", "Si", "Si", "Ge", "Ge", "Ge", "Ge", "Ge", "Ge", "Si", "Ge", "Si", "Ge", "Si", "Si", "Ge", "Ge", "Si", "Ge", "Si", "Si", "Ge", "Si", "Ge", "Si", "Ge", "Si", "Ge", "Ni", "Ni", "Ge", "Ge", "Ge", "Ge", "Ni", "Si", "Sc", "Si", "Si", "Ni", "Ge", "Si", "Ni", "Ni", "Si", "Ni", "Ge", "Ni", "Ni", "Si", "Ni", "Ni", "Ni", "Si", "Ni", "Ge", "Ni", "Ge", "Si", "Ge", "Si", "Ni", "Ge", "Ni", "Ni", "Ni", "Ni", "Ni", "Sc", "Si", "Sc", "Sc", "Sc", "Ni", "Ni", "Ni", "Ni", "Ni", "Ni", "Ni", "Ni", "Ni", "Ni", "Ni", "Ni", "Sc", "Sc", "Sc", "Sc", "Ni", "Ni", "Ni", "Ni", "Ni", "Ni", "Ni", "Ni", "Ni", "Ni", "Ni", "Ni", "Ni", "Ni", "Ni", "Ni", "Ni", "Ni", "Ni", "Ni", "Sc", "Sc", "Sc", "Sc", "Ni", "Ni", "Ni", "Ni", "Ni", "Ni", "Ni", "Ni"], "cartesian_positions_angstrom": [[-6.034, -2.805, -15.402], [-4.019, 2.71, -15.361], [-3.05, -8.431, -15.324], [-1.112, -2.889, -15.289], [-3.425, -6.192, -14.864], [-6.283, -0.57, -14.831], [-8.15, -6.109, -14.784], [-1.286, -0.629, -14.761], [-6.386, 1.758, -14.522], [-8.526, -3.781, -14.549], [-5.421, -9.382, -14.443], [-3.501, -3.832, -14.351], [-3.922, 0.639, -13.833], [-5.983, -4.8, -13.841], [-10.822, -4.956, -13.817], [-8.631, 0.527, -13.747], [-4.931, -2.05, -13.434], [-7.346, -2.102, -13.446], [-2.504, -1.989, -13.395], [-5.254, 3.473, -13.382], [-9.804, -2.019, -13.329], [-6.811, -7.704, -13.306], [-7.844, 3.239, -13.2], [-4.351, -7.659, -13.18], [-3.446, -5.489, -12.66], [-6.275, -0.313, -12.302], [-8.006, -5.883, -12.178], [-6.183, 1.875, -12.253], [-5.538, -9.284, -12.182], [-8.505, -3.644, -12.213], [-0.997, -0.393, -11.944], [-3.762, -1.142, -11.606], [-6.415, 4.435, -11.6], [-5.788, -6.597, -11.586], [-1.54, -2.621, -11.542], [-4.009, -3.496, -11.493], [-6.173, -2.481, -11.505], [-9.522, -0.526, -11.217], [-3.053, -7.929, -11.173], [-7.944, 1.267, -11.089], [-7.95, -8.122, -10.735], [-7.486, -0.768, -10.242], [-4.064, -5.766, -10.248], [-7.822, -5.305, -9.986], [-2.262, -4.228, -9.822], [-7.835, 5.432, -9.833], [-5.678, -4.144, -9.714], [-5.838, -9.749, -9.736], [-6.012, 1.276, -9.709], [-3.938, 0.044, -9.594], [-9.927, -4.084, -9.582], [-3.937, -6.746, -8.059], [-7.837, -6.848, -7.967], [-1.986, -2.863, -7.84], [-7.784, -1.465, -7.899], [-5.875, 2.804, -7.85], [-7.882, 4.09, -7.857], [-5.835, -8.206, -7.865], [-5.822, -2.814, -7.743], [-3.894, -1.416, -7.711], [-9.868, -2.651, -7.731], [-3.892, 0.037, -5.838], [-7.86, -5.542, -5.918], [-0.026, -0.013, -5.911], [-3.923, -5.588, -5.928], [-7.817, -0.02, -5.943], [-5.865, -4.203, -5.828], [-5.863, 1.397, -5.889], [-1.961, -4.202, -5.863], [-1.949, 1.438, -5.914], [-9.828, -4.154, -5.871], [-5.881, -8.317, -3.921], [-5.881, -2.772, -3.921], [-9.802, -2.772, -3.921], [-1.96, -2.772, -3.921], [-5.881, 2.772, -3.921], [-3.921, -1.386, -3.921], [-7.841, -6.931, -3.921], [-7.841, 4.158, -3.921], [-3.921, -6.931, -3.921], [-7.841, -1.386, -3.921], [-3.921, -5.545, -1.96], [-3.921, 0.0, -1.96], [-7.841, 0.0, -1.96], [-11.762, -5.545, -1.96], [-7.841, -5.545, -1.96], [-1.96, 1.386, -1.96], [-5.881, -4.158, -1.96], [-9.802, -4.158, -1.96], [-1.96, -4.158, -1.96], [-5.881, 1.386, -1.96], [-1.96, -2.772, 0.0], [-5.881, -8.317, 0.0], [-5.881, 2.772, 0.0], [-9.802, -2.772, 0.0], [-5.881, -2.772, 0.0], [-3.921, -6.931, 0.0], [-3.921, -1.386, 0.0], [-7.841, -1.386, 0.0], [-7.841, 4.158, 0.0], [-7.841, -6.931, 0.0], [-11.762, -5.545, 1.96], [-3.921, -5.545, 1.96], [-7.841, -5.545, 1.96], [-7.841, 0.0, 1.96], [-3.921, 0.0, 1.96], [-1.96, -4.158, 1.96], [-1.96, 1.386, 1.96], [-5.881, 1.386, 1.96], [-9.802, -4.158, 1.96], [-5.881, -4.158, 1.96], [-9.802, -2.772, 3.921], [-1.96, -2.772, 3.921], [-5.881, -2.772, 3.921], [-5.881, 2.772, 3.921], [-5.881, -8.317, 3.921], [-7.841, 4.158, 3.921], [-3.921, -6.931, 3.921], [-7.841, -6.931, 3.921], [-7.841, -1.386, 3.921], [-3.921, -1.386, 3.921], [-7.813, 0.041, 5.849], [-0.005, -0.017, 5.9], [-3.941, -0.01, 5.922], [-7.87, -5.592, 5.922], [-3.919, -5.534, 5.866], [-9.814, -4.185, 5.852], [-1.945, -4.137, 5.87], [-5.899, -4.2, 5.874], [-5.872, 1.434, 5.935], [-1.974, 1.379, 5.904], [-7.806, -1.417, 7.716], [-9.775, -2.73, 7.737], [-3.948, -6.953, 7.791], [-1.913, -2.712, 7.803], [-3.924, -1.421, 7.897], [-5.882, -2.818, 7.831], [-5.939, -8.328, 7.888], [-7.899, -6.934, 7.945], [-7.777, 4.227, 7.932], [-5.906, 2.695, 8.015], [-1.895, -4.327, 9.555], [-4.126, -5.572, 9.742], [-11.615, -5.212, 9.751], [-9.614, -3.797, 9.845], [-7.992, -0.439, 9.868], [-2.023, 1.408, 9.893], [-3.907, -0.148, 9.964], [-5.992, -3.957, 9.938], [-8.007, -5.634, 10.0], [-6.019, 1.098, 9.976], [-3.45, -4.112, 11.379], [-9.044, -1.916, 11.364], [-8.63, 2.531, 11.382], [-3.009, -1.684, 11.659], [-3.586, -6.96, 11.68], [-10.728, -6.246, 11.692], [-8.47, -7.142, 11.723], [-6.519, -8.357, 11.841], [-6.07, -5.6, 12.022], [-6.804, -1.941, 12.002], [-5.73, 1.894, 12.275], [-5.069, -0.442, 12.418], [-9.458, 0.252, 12.637], [-9.687, -3.412, 12.872], [-0.92, -1.275, 12.964], [-7.528, -3.78, 13.218], [-4.18, -3.168, 13.286], [-5.028, -7.684, 13.421], [-1.477, 0.986, 13.432], [-7.852, 1.802, 13.455], [-3.779, -5.385, 13.57], [-8.645, -5.711, 13.614], [-6.268, 3.63, 13.652], [-8.538, -1.572, 13.794], [-10.91, -5.012, 13.748], [-6.695, -0.028, 13.943], [-3.184, -1.336, 14.063], [-3.97, 0.925, 14.072], [-6.019, -2.221, 14.253], [-5.808, -4.555, 14.608], [-1.366, -2.542, 14.876], [-3.311, -8.374, 14.869], [-8.385, -7.932, 14.963], [-0.627, -0.384, 15.386], [-2.218, -5.971, 15.478], [-7.209, -6.138, 15.478], [-5.107, -0.537, 15.643], [-4.652, -6.307, 15.665], [-9.714, -6.11, 15.7], [-7.669, -0.611, 15.858], [-8.433, -3.287, 15.979], [-2.846, -0.47, 16.147], [-3.833, -3.18, 16.192], [-6.779, 2.325, 16.171], [-5.794, -8.629, 16.178], [-9.128, 1.334, 16.566], [-4.188, 1.332, 16.656], [-11.013, -4.381, 16.672], [-6.072, -4.494, 16.876], [-1.357, -1.945, 17.127], [-6.192, -2.084, 17.082], [-3.084, -7.56, 17.085], [-8.242, -7.48, 17.179], [-6.407, 0.201, 17.663], [-3.57, -5.328, 17.645], [-8.487, -5.253, 17.615], [-1.499, 0.323, 17.671], [-10.797, -6.156, 18.675], [-3.952, -0.568, 18.776], [-8.813, -0.604, 18.626], [-5.906, -6.194, 18.749], [-7.882, 2.065, 18.562], [-4.908, -3.445, 18.656], [-9.804, -3.464, 18.583], [-6.89, -8.933, 18.603], [-5.42, 2.118, 18.585], [-2.462, -3.421, 18.562], [-7.367, -3.444, 18.587], [-4.408, -8.887, 18.548], [-8.305, -7.144, 19.527], [-1.358, -1.622, 19.517], [-6.322, -1.598, 19.435], [-3.263, -7.144, 19.473], [-8.467, -4.872, 20.006], [-1.552, 0.703, 19.954], [-6.501, 0.675, 19.993], [-3.479, -4.882, 19.981], [-6.725, 2.98, 20.445], [-3.68, -2.61, 20.509], [-8.662, -2.592, 20.488], [-5.687, -8.127, 20.481], [-10.972, -3.572, 21.322], [-4.151, 2.033, 21.313], [-9.005, 1.984, 21.365], [-6.1, -3.53, 21.315], [-8.062, 4.834, 21.376], [-5.141, -0.839, 21.331], [-9.998, -0.795, 21.402], [-7.084, -6.305, 21.364], [-9.542, -6.316, 21.44], [-2.686, -0.713, 21.352], [-7.552, -0.796, 21.399], [-4.59, -6.315, 21.371]]}, "structure_relaxed_in_r2scan": {"lattice_angstrom": [[-7.841, 5.545, 0.0], [-3.921, -11.089, 0.0], [0.5, -7.127, 37.677]], "species": ["Ni", "Ni", "Ni", "Ni", "Ni", "Ni", "Ni", "Ni", "Ni", "Ni", "Ni", "Ni", "Sc", "Sc", "Sc", "Sc", "Ni", "Ni", "Ni", "Ni", "Ni", "Ni", "Ni", "Ni", "Ge", "Ni", "Ni", "Si", "Si", "Ge", "Ni", "Ge", "Ge", "Si", "Si", "Ni", "Si", "Ni", "Ge", "Ni", "Sc", "Si", "Ni", "Si", "Ge", "Si", "Ge", "Ge", "Ge", "Si", "Ge", "Ge", "Ge", "Si", "Ge", "Si", "Ge", "Si", "Si", "Ge", "Si", "Si", "Si", "Si", "Si", "Si", "Ge", "Ge", "Ge", "Ge", "Ge", "Si", "Si", "Si", "Si", "Si", "Ge", "Ge", "Ge", "Ge", "Ge", "Si", "Si", "Si", "Si", "Si", "Ge", "Ge", "Ge", "Ge", "Ge", "Si", "Si", "Si", "Si", "Si", "Ge", "Ge", "Ge", "Ge", "Ge", "Si", "Si", "Si", "Si", "Si", "Ge", "Ge", "Ge", "Ge", "Ge", "Si", "Si", "Si", "Si", "Si", "Ge", "Ge", "Ge", "Ge", "Ge", "Si", "Si", "Si", "Si", "Si", "Ge", "Ge", "Ge", "Ge", "Ge", "Ge", "Si", "Ge", "Si", "Ge", "Si", "Si", "Ge", "Ge", "Si", "Ge", "Si", "Si", "Ge", "Si", "Ge", "Si", "Ge", "Si", "Ge", "Ni", "Ni", "Ge", "Ge", "Ge", "Ge", "Ni", "Si", "Sc", "Si", "Si", "Ni", "Ge", "Si", "Ni", "Ni", "Si", "Ni", "Ge", "Ni", "Ni", "Si", "Ni", "Ni", "Ni", "Si", "Ni", "Ge", "Ni", "Ge", "Si", "Ge", "Si", "Ni", "Ge", "Ni", "Ni", "Ni", "Ni", "Ni", "Sc", "Si", "Sc", "Sc", "Sc", "Ni", "Ni", "Ni", "Ni", "Ni", "Ni", "Ni", "Ni", "Ni", "Ni", "Ni", "Ni", "Sc", "Sc", "Sc", "Sc", "Ni", "Ni", "Ni", "Ni", "Ni", "Ni", "Ni", "Ni", "Ni", "Ni", "Ni", "Ni", "Ni", "Ni", "Ni", "Ni", "Ni", "Ni", "Ni", "Ni", "Sc", "Sc", "Sc", "Sc", "Ni", "Ni", "Ni", "Ni", "Ni", "Ni", "Ni", "Ni"], "cartesian_positions_angstrom": [[-5.991, -2.83, -15.41], [-4.023, 2.691, -15.37], [-3.038, -8.448, -15.333], [-1.116, -2.92, -15.298], [-3.426, -6.211, -14.872], [-6.254, -0.596, -14.851], [-8.143, -6.128, -14.82], [-1.261, -0.661, -14.784], [-6.352, 1.72, -14.503], [-8.521, -3.814, -14.54], [-5.427, -9.421, -14.431], [-3.514, -3.849, -14.344], [-3.903, 0.63, -13.826], [-5.982, -4.826, -13.851], [-10.8, -4.973, -13.812], [-8.619, 0.498, -13.717], [-4.914, -2.059, -13.425], [-7.343, -2.108, -13.476], [-2.498, -2.005, -13.419], [-5.257, 3.484, -13.397], [-9.796, -2.002, -13.326], [-6.825, -7.733, -13.314], [-7.821, 3.219, -13.24], [-4.353, -7.701, -13.18], [-3.454, -5.519, -12.651], [-6.259, -0.288, -12.365], [-7.97, -5.859, -12.175], [-6.157, 1.904, -12.202], [-5.562, -9.285, -12.134], [-8.51, -3.62, -12.198], [-0.988, -0.405, -12.012], [-3.712, -1.151, -11.593], [-6.386, 4.467, -11.588], [-5.771, -6.612, -11.603], [-1.513, -2.611, -11.553], [-4.029, -3.512, -11.443], [-6.172, -2.451, -11.51], [-9.532, -0.516, -11.181], [-3.063, -7.934, -11.172], [-7.954, 1.263, -11.107], [-7.934, -8.116, -10.702], [-7.47, -0.774, -10.233], [-4.069, -5.785, -10.219], [-7.86, -5.268, -9.977], [-2.277, -4.212, -9.817], [-7.869, 5.396, -9.848], [-5.69, -4.171, -9.692], [-5.832, -9.74, -9.69], [-6.014, 1.25, -9.693], [-3.931, 0.032, -9.582], [-9.982, -4.096, -9.563], [-3.95, -6.729, -8.026], [-7.851, -6.832, -7.963], [-1.99, -2.863, -7.82], [-7.803, -1.465, -7.888], [-5.881, 2.794, -7.842], [-7.884, 4.083, -7.854], [-5.852, -8.193, -7.841], [-5.831, -2.806, -7.743], [-3.897, -1.419, -7.699], [-9.887, -2.649, -7.724], [-3.898, 0.04, -5.831], [-7.865, -5.528, -5.908], [-0.028, -0.012, -5.91], [-3.933, -5.569, -5.908], [-7.823, -0.013, -5.934], [-5.872, -4.194, -5.826], [-5.868, 1.394, -5.881], [-1.966, -4.201, -5.851], [-1.955, 1.432, -5.905], [-9.837, -4.152, -5.866], [-5.881, -8.317, -3.921], [-5.881, -2.772, -3.921], [-9.802, -2.772, -3.921], [-1.96, -2.772, -3.921], [-5.881, 2.772, -3.921], [-3.921, -1.386, -3.921], [-7.841, -6.931, -3.921], [-7.841, 4.158, -3.921], [-3.921, -6.931, -3.921], [-7.841, -1.386, -3.921], [-3.921, -5.545, -1.96], [-3.921, 0.0, -1.96], [-7.841, 0.0, -1.96], [-11.762, -5.545, -1.96], [-7.841, -5.545, -1.96], [-1.96, 1.386, -1.96], [-5.881, -4.158, -1.96], [-9.802, -4.158, -1.96], [-1.96, -4.158, -1.96], [-5.881, 1.386, -1.96], [-1.96, -2.772, 0.0], [-5.881, -8.317, 0.0], [-5.881, 2.772, 0.0], [-9.802, -2.772, 0.0], [-5.881, -2.772, 0.0], [-3.921, -6.931, 0.0], [-3.921, -1.386, 0.0], [-7.841, -1.386, 0.0], [-7.841, 4.158, 0.0], [-7.841, -6.931, 0.0], [-11.762, -5.545, 1.96], [-3.921, -5.545, 1.96], [-7.841, -5.545, 1.96], [-7.841, 0.0, 1.96], [-3.921, 0.0, 1.96], [-1.96, -4.158, 1.96], [-1.96, 1.386, 1.96], [-5.881, 1.386, 1.96], [-9.802, -4.158, 1.96], [-5.881, -4.158, 1.96], [-9.802, -2.772, 3.921], [-1.96, -2.772, 3.921], [-5.881, -2.772, 3.921], [-5.881, 2.772, 3.921], [-5.881, -8.317, 3.921], [-7.841, 4.158, 3.921], [-3.921, -6.931, 3.921], [-7.841, -6.931, 3.921], [-7.841, -1.386, 3.921], [-3.921, -1.386, 3.921], [-7.804, 0.044, 5.845], [-0.002, -0.009, 5.89], [-3.94, -0.005, 5.912], [-7.868, -5.583, 5.92], [-3.917, -5.524, 5.856], [-9.814, -4.181, 5.851], [-1.94, -4.14, 5.865], [-5.897, -4.196, 5.877], [-5.868, 1.434, 5.924], [-1.974, 1.38, 5.9], [-7.792, -1.407, 7.716], [-9.762, -2.72, 7.73], [-3.937, -6.949, 7.771], [-1.927, -2.697, 7.787], [-3.936, -1.415, 7.882], [-5.881, -2.827, 7.839], [-5.929, -8.318, 7.871], [-7.884, -6.918, 7.954], [-7.778, 4.23, 7.918], [-5.899, 2.705, 7.997], [-1.906, -4.312, 9.525], [-4.134, -5.595, 9.735], [-11.609, -5.204, 9.737], [-9.596, -3.786, 9.837], [-8.008, -0.412, 9.86], [-2.023, 1.411, 9.876], [-3.906, -0.137, 9.934], [-5.966, -3.914, 10.011], [-8.002, -5.62, 10.017], [-6.025, 1.113, 9.977], [-3.452, -4.105, 11.338], [-8.989, -1.912, 11.365], [-8.647, 2.524, 11.369], [-3.008, -1.645, 11.652], [-3.535, -6.918, 11.661], [-10.736, -6.258, 11.688], [-8.459, -7.146, 11.725], [-6.488, -8.378, 11.833], [-6.074, -5.649, 12.057], [-6.763, -1.971, 11.94], [-5.731, 1.86, 12.313], [-5.082, -0.469, 12.442], [-9.414, 0.231, 12.603], [-9.7, -3.46, 12.799], [-0.958, -1.279, 12.963], [-7.536, -3.779, 13.193], [-4.174, -3.175, 13.243], [-4.942, -7.702, 13.389], [-1.502, 0.99, 13.418], [-7.863, 1.817, 13.472], [-3.749, -5.367, 13.567], [-8.65, -5.717, 13.628], [-6.26, 3.622, 13.664], [-8.596, -1.623, 13.836], [-10.915, -5.028, 13.688], [-6.764, -0.057, 13.906], [-3.224, -1.36, 14.068], [-3.977, 0.92, 14.083], [-6.006, -2.232, 14.188], [-5.787, -4.53, 14.6], [-1.37, -2.504, 14.879], [-3.215, -8.36, 14.837], [-8.386, -7.936, 14.972], [-0.629, -0.35, 15.368], [-2.223, -5.943, 15.473], [-7.161, -6.164, 15.424], [-5.144, -0.55, 15.63], [-4.652, -6.304, 15.659], [-9.722, -6.105, 15.694], [-7.67, -0.607, 15.856], [-8.406, -3.32, 15.985], [-2.85, -0.477, 16.121], [-3.82, -3.181, 16.169], [-6.769, 2.314, 16.144], [-5.752, -8.645, 16.124], [-9.109, 1.353, 16.549], [-4.191, 1.322, 16.652], [-10.997, -4.369, 16.659], [-6.075, -4.494, 16.87], [-1.322, -1.93, 17.13], [-6.187, -2.089, 17.089], [-3.091, -7.554, 17.077], [-8.211, -7.474, 17.174], [-6.419, 0.207, 17.668], [-3.571, -5.329, 17.653], [-8.513, -5.26, 17.633], [-1.499, 0.33, 17.661], [-10.8, -6.168, 18.682], [-3.956, -0.569, 18.757], [-8.83, -0.594, 18.639], [-5.9, -6.212, 18.726], [-7.879, 2.072, 18.573], [-4.909, -3.448, 18.654], [-9.796, -3.452, 18.578], [-6.891, -8.937, 18.602], [-5.426, 2.135, 18.579], [-2.46, -3.42, 18.547], [-7.356, -3.466, 18.598], [-4.403, -8.889, 18.538], [-8.292, -7.151, 19.538], [-1.377, -1.618, 19.516], [-6.337, -1.606, 19.437], [-3.281, -7.143, 19.469], [-8.482, -4.88, 20.015], [-1.54, 0.703, 19.951], [-6.498, 0.674, 19.992], [-3.465, -4.88, 19.983], [-6.721, 2.963, 20.456], [-3.684, -2.609, 20.503], [-8.656, -2.596, 20.483], [-5.697, -8.135, 20.481], [-10.973, -3.57, 21.336], [-4.164, 2.03, 21.341], [-9.018, 1.972, 21.376], [-6.113, -3.54, 21.343], [-8.079, 4.808, 21.383], [-5.153, -0.838, 21.336], [-10.003, -0.809, 21.405], [-7.087, -6.309, 21.39], [-9.562, -6.325, 21.448], [-2.713, -0.694, 21.343], [-7.571, -0.783, 21.396], [-4.597, -6.319, 21.36]]}}, {"contact_face": "(11-20)", "contact_strains_percent": [-3.7, -5.6], "area_angstrom2": 87.0, "formula": "Ge47Ni84Sc21Si51", "electron_barrier_eV": 0.59, "hole_barrier_eV": 0.45, "interface_energy_J_per_m2": -0.61, "rough_electron_barriers_at_the_semiconductors_upper_and_lower_faces_from_the_field_in_its_middle_eV": [0.5, 0.68], "depth_of_the_deepest_atom_whose_bonding_differs_from_the_bulks_angstrom": 6.0, "k_mesh": [4, 2, 1], "largest_force_eV_per_angstrom": 0.088, "relaxation_settled": true, "thickest_mixed_layer_angstrom": 5.7, "contact_atoms": 105, "contact_atoms_over_3.6_angstrom_from_the_semiconductors": 43, "structure_from_the_learned_potential": {"lattice_angstrom": [[7.841, 0.0, 0.0], [0.0, 11.089, 0.0], [-2.957, -1.162, 37.049]], "species": ["Sc", "Sc", "Sc", "Ni", "Ni", "Ni", "Ni", "Ni", "Ni", "Ni", "Ni", "Ni", "Ni", "Ge", "Ni", "Ni", "Ni", "Si", "Ni", "Ni", "Sc", "Ge", "Sc", "Si", "Ni", "Ni", "Sc", "Si", "Si", "Si", "Si", "Sc", "Ge", "Ni", "Ni", "Ni", "Ge", "Si", "Ni", "Ge", "Si", "Ni", "Si", "Ge", "Si", "Si", "Ge", "Ni", "Ni", "Ge", "Si", "Ge", "Ge", "Si", "Si", "Si", "Si", "Ge", "Ge", "Ge", "Ge", "Si", "Si", "Si", "Si", "Ge", "Ge", "Ge", "Ge", "Si", "Si", "Si", "Si", "Ge", "Ge", "Ge", "Ge", "Si", "Si", "Si", "Si", "Ge", "Ge", "Ge", "Ge", "Si", "Si", "Si", "Si", "Ge", "Ge", "Ge", "Ge", "Si", "Si", "Si", "Si", "Ge", "Ge", "Ge", "Ge", "Si", "Si", "Si", "Si", "Ge", "Ge", "Ge", "Ge", "Ge", "Ge", "Si", "Si", "Ge", "Si", "Ge", "Si", "Si", "Ge", "Ge", "Ge", "Ni", "Ge", "Sc", "Si", "Si", "Sc", "Ge", "Ni", "Ni", "Si", "Ni", "Ni", "Ni", "Ni", "Sc", "Ni", "Sc", "Si", "Ni", "Ni", "Sc", "Ni", "Ni", "Ni", "Ni", "Si", "Si", "Ni", "Ni", "Ni", "Ni", "Ni", "Ni", "Ni", "Ni", "Ni", "Sc", "Sc", "Ni", "Sc", "Ni", "Ni", "Ni", "Ni", "Ni", "Ni", "Ni", "Ni", "Ni", "Sc", "Sc", "Sc", "Ni", "Ni", "Ni", "Ni", "Ni", "Ni", "Ni", "Ni", "Ni", "Ni", "Ni", "Ni", "Ni", "Ni", "Ni", "Sc", "Sc", "Sc", "Ni", "Ni", "Ni", "Ni", "Ni", "Ni", "Ni", "Ni", "Ni", "Ni", "Ni", "Ni"], "cartesian_positions_angstrom": [[6.61, 5.488, -14.928], [6.749, 1.843, -14.927], [6.692, 9.129, -14.85], [1.666, 1.685, -14.734], [1.424, 5.42, -14.693], [1.415, 9.171, -14.712], [4.108, 9.194, -14.72], [2.712, 7.318, -14.41], [3.977, 5.262, -14.291], [3.969, 1.931, -14.048], [2.794, 10.909, -13.994], [0.357, 7.246, -13.59], [0.372, -0.01, -13.617], [1.377, 3.508, -13.507], [5.421, 11.121, -13.442], [5.58, 3.578, -13.343], [4.823, 7.492, -13.172], [5.139, 5.484, -12.37], [7.518, 4.911, -12.397], [3.418, 3.542, -12.07], [2.334, 5.97, -12.232], [4.065, 9.642, -12.34], [1.362, 9.076, -12.183], [5.076, 1.816, -12.048], [7.521, 2.37, -12.077], [6.428, 9.132, -12.05], [2.182, 1.08, -11.892], [7.107, 0.18, -11.76], [7.092, 6.992, -11.664], [1.422, 3.703, -10.96], [6.383, 3.806, -10.716], [4.514, 7.684, -10.419], [4.233, 4.907, -10.062], [8.119, 5.413, -9.979], [6.144, 1.418, -9.956], [3.499, 10.075, -10.068], [1.8, 7.294, -9.888], [5.856, 10.154, -9.97], [7.33, 8.361, -9.748], [3.834, 1.216, -9.55], [1.248, 9.973, -9.68], [0.228, 2.836, -9.267], [6.292, 6.395, -8.952], [7.895, 0.606, -8.529], [2.1, 2.368, -8.094], [5.863, 2.63, -7.962], [7.531, 4.532, -7.823], [0.541, 7.015, -7.861], [2.462, 10.837, -7.863], [3.87, 3.994, -7.8], [2.268, 8.502, -7.789], [4.437, 9.493, -7.789], [6.876, 8.896, -7.42], [-0.102, -0.104, -6.048], [0.03, 5.638, -5.791], [3.894, -0.012, -5.917], [3.953, 5.522, -5.937], [5.905, 6.979, -5.899], [5.854, 1.384, -5.878], [2.042, 6.945, -5.868], [1.874, 1.343, -5.893], [1.96, 2.772, -3.921], [1.96, 8.317, -3.921], [5.881, 2.772, -3.921], [5.881, 8.317, -3.921], [0.0, 9.703, -3.921], [0.0, 4.158, -3.921], [3.921, 9.703, -3.921], [3.921, 4.158, -3.921], [3.921, 5.545, -1.96], [3.921, 0.0, -1.96], [0.0, 5.545, -1.96], [0.0, 0.0, -1.96], [1.96, 1.386, -1.96], [1.96, 6.931, -1.96], [5.881, 1.386, -1.96], [5.881, 6.931, -1.96], [5.881, 8.317, 0.0], [5.881, 2.772, 0.0], [1.96, 8.317, 0.0], [1.96, 2.772, 0.0], [3.921, 4.158, 0.0], [3.921, 9.703, 0.0], [0.0, 4.158, 0.0], [0.0, 9.703, 0.0], [0.0, 0.0, 1.96], [0.0, 5.545, 1.96], [3.921, 0.0, 1.96], [3.921, 5.545, 1.96], [5.881, 6.931, 1.96], [5.881, 1.386, 1.96], [1.96, 6.931, 1.96], [1.96, 1.386, 1.96], [1.96, 2.772, 3.921], [1.96, 8.317, 3.921], [5.881, 2.772, 3.921], [5.881, 8.317, 3.921], [0.0, 9.703, 3.921], [0.0, 4.158, 3.921], [3.921, 9.703, 3.921], [3.921, 4.158, 3.921], [3.938, 5.526, 5.94], [3.888, -0.006, 5.844], [0.003, 5.557, 5.843], [-0.007, 0.004, 5.929], [1.944, 1.386, 5.874], [1.984, 6.894, 5.856], [5.854, 1.378, 5.894], [5.9, 6.942, 5.908], [3.93, 9.6, 7.715], [7.827, 4.279, 7.813], [1.877, 2.794, 7.801], [5.842, 2.892, 7.776], [0.09, 9.676, 7.856], [5.96, 8.32, 7.92], [3.818, 4.205, 7.974], [1.958, 8.155, 7.902], [4.069, 0.118, 9.482], [1.949, 1.347, 9.742], [6.59, 6.85, 9.765], [5.784, 1.66, 9.842], [6.963, 9.184, 9.985], [1.397, 6.95, 10.059], [6.941, 4.117, 10.314], [3.594, 5.171, 10.251], [7.629, 0.223, 10.361], [1.946, 9.665, 10.336], [4.78, 9.47, 11.062], [5.442, 5.7, 11.384], [1.622, 5.053, 11.403], [1.325, 2.852, 11.601], [6.928, 1.768, 11.949], [6.299, 7.923, 12.069], [7.292, 10.138, 12.259], [1.32, 0.634, 12.204], [4.028, 0.985, 12.344], [1.057, 8.02, 12.305], [3.613, 7.298, 12.401], [7.619, 6.152, 12.433], [2.935, 9.759, 12.677], [7.471, 3.977, 12.823], [3.733, 4.255, 12.913], [5.199, 9.806, 13.271], [5.82, 6.015, 13.744], [1.611, 2.69, 13.757], [1.553, 5.843, 13.775], [5.88, 2.593, 13.829], [1.093, 9.861, 13.788], [6.963, 9.862, 14.726], [2.394, 0.55, 14.503], [2.301, 8.012, 14.589], [5.098, 8.032, 14.815], [5.217, 0.532, 14.767], [3.767, 2.374, 14.723], [3.706, 6.185, 14.84], [3.632, 9.829, 15.04], [5.046, 4.292, 15.126], [7.665, 7.579, 15.084], [7.801, 1.017, 15.131], [2.523, 4.27, 15.258], [7.703, 4.351, 15.351], [1.83, 6.233, 16.242], [1.569, 9.853, 16.047], [1.91, 2.323, 16.253], [5.612, 6.196, 16.222], [5.399, 9.822, 16.398], [5.683, 2.386, 16.2], [7.635, 6.12, 17.495], [7.556, 9.834, 17.366], [7.668, 2.461, 17.482], [3.653, 8.007, 17.408], [3.689, 0.567, 17.303], [3.748, 4.302, 17.587], [6.282, 7.979, 17.479], [6.297, 0.594, 17.472], [6.266, 4.289, 17.467], [1.075, 8.016, 17.474], [1.114, 0.552, 17.535], [1.234, 4.298, 17.495], [5.614, 6.138, 18.67], [5.635, 9.822, 18.711], [5.643, 2.442, 18.665], [1.735, 6.186, 18.757], [1.707, 9.794, 18.741], [1.77, 2.432, 18.726], [3.676, 6.135, 20.001], [3.674, 9.815, 20.05], [3.731, 2.46, 20.053], [7.598, 7.996, 19.877], [7.66, 0.591, 19.878], [7.654, 4.317, 19.924], [2.26, 8.001, 20.112], [2.433, 0.598, 19.819], [2.324, 4.264, 19.933], [5.013, 7.98, 19.89], [5.03, 0.588, 19.844], [5.096, 4.282, 19.941], [1.674, 6.01, 21.307], [1.594, 10.079, 21.282], [1.672, 2.349, 21.276], [5.772, 6.145, 21.1], [5.818, 9.847, 21.089], [5.906, 2.386, 21.073]]}, "structure_relaxed_in_r2scan": {"lattice_angstrom": [[7.841, 0.0, 0.0], [0.0, 11.089, 0.0], [-2.946, -1.154, 37.079]], "species": ["Sc", "Sc", "Sc", "Ni", "Ni", "Ni", "Ni", "Ni", "Ni", "Ni", "Ni", "Ni", "Ni", "Ge", "Ni", "Ni", "Ni", "Si", "Ni", "Ni", "Sc", "Ge", "Sc", "Si", "Ni", "Ni", "Sc", "Si", "Si", "Si", "Si", "Sc", "Ge", "Ni", "Ni", "Ni", "Ge", "Si", "Ni", "Ge", "Si", "Ni", "Si", "Ge", "Si", "Si", "Ge", "Ni", "Ni", "Ge", "Si", "Ge", "Ge", "Si", "Si", "Si", "Si", "Ge", "Ge", "Ge", "Ge", "Si", "Si", "Si", "Si", "Ge", "Ge", "Ge", "Ge", "Si", "Si", "Si", "Si", "Ge", "Ge", "Ge", "Ge", "Si", "Si", "Si", "Si", "Ge", "Ge", "Ge", "Ge", "Si", "Si", "Si", "Si", "Ge", "Ge", "Ge", "Ge", "Si", "Si", "Si", "Si", "Ge", "Ge", "Ge", "Ge", "Si", "Si", "Si", "Si", "Ge", "Ge", "Ge", "Ge", "Ge", "Ge", "Si", "Si", "Ge", "Si", "Ge", "Si", "Si", "Ge", "Ge", "Ge", "Ni", "Ge", "Sc", "Si", "Si", "Sc", "Ge", "Ni", "Ni", "Si", "Ni", "Ni", "Ni", "Ni", "Sc", "Ni", "Sc", "Si", "Ni", "Ni", "Sc", "Ni", "Ni", "Ni", "Ni", "Si", "Si", "Ni", "Ni", "Ni", "Ni", "Ni", "Ni", "Ni", "Ni", "Ni", "Sc", "Sc", "Ni", "Sc", "Ni", "Ni", "Ni", "Ni", "Ni", "Ni", "Ni", "Ni", "Ni", "Sc", "Sc", "Sc", "Ni", "Ni", "Ni", "Ni", "Ni", "Ni", "Ni", "Ni", "Ni", "Ni", "Ni", "Ni", "Ni", "Ni", "Ni", "Sc", "Sc", "Sc", "Ni", "Ni", "Ni", "Ni", "Ni", "Ni", "Ni", "Ni", "Ni", "Ni", "Ni", "Ni"], "cartesian_positions_angstrom": [[6.59, 5.478, -14.939], [6.722, 1.83, -14.892], [6.688, 9.134, -14.849], [1.636, 1.666, -14.741], [1.415, 5.419, -14.718], [1.405, 9.16, -14.683], [4.093, 9.184, -14.743], [2.702, 7.311, -14.423], [3.967, 5.255, -14.274], [3.943, 1.956, -14.053], [2.781, 10.91, -14.002], [0.345, 7.243, -13.604], [0.362, -0.028, -13.602], [1.421, 3.508, -13.513], [5.342, 11.101, -13.461], [5.596, 3.582, -13.349], [4.856, 7.468, -13.177], [5.141, 5.467, -12.368], [7.519, 4.912, -12.434], [3.41, 3.566, -12.025], [2.328, 5.978, -12.236], [4.02, 9.584, -12.369], [1.32, 9.066, -12.134], [5.056, 1.83, -12.074], [7.523, 2.406, -12.066], [6.416, 9.163, -12.039], [2.151, 1.08, -11.869], [7.005, 0.24, -11.831], [7.059, 6.999, -11.705], [1.376, 3.728, -10.973], [6.401, 3.834, -10.716], [4.536, 7.731, -10.357], [4.202, 4.945, -10.058], [8.093, 5.476, -10.031], [6.121, 1.442, -9.976], [3.475, 10.09, -10.119], [1.835, 7.243, -9.897], [5.872, 10.176, -10.001], [7.308, 8.316, -9.756], [3.821, 1.214, -9.556], [1.257, 9.919, -9.609], [0.22, 2.817, -9.271], [6.276, 6.382, -8.877], [7.862, 0.561, -8.55], [2.086, 2.35, -8.099], [5.822, 2.622, -7.978], [7.49, 4.528, -7.854], [0.597, 6.994, -7.862], [2.48, 10.848, -7.822], [3.841, 3.99, -7.808], [2.396, 8.443, -7.862], [4.481, 9.562, -7.778], [6.861, 8.782, -7.381], [-0.1, -0.096, -6.054], [0.029, 5.606, -5.805], [3.92, 0.002, -5.883], [3.934, 5.511, -5.926], [5.897, 6.924, -5.857], [5.86, 1.403, -5.884], [2.032, 6.956, -5.874], [1.876, 1.335, -5.88], [1.96, 2.772, -3.921], [1.96, 8.317, -3.921], [5.881, 2.772, -3.921], [5.881, 8.317, -3.921], [0.0, 9.703, -3.921], [0.0, 4.158, -3.921], [3.921, 9.703, -3.921], [3.921, 4.158, -3.921], [3.921, 5.545, -1.96], [3.921, 0.0, -1.96], [0.0, 5.545, -1.96], [0.0, 0.0, -1.96], [1.96, 1.386, -1.96], [1.96, 6.931, -1.96], [5.881, 1.386, -1.96], [5.881, 6.931, -1.96], [5.881, 8.317, 0.0], [5.881, 2.772, 0.0], [1.96, 8.317, 0.0], [1.96, 2.772, 0.0], [3.921, 4.158, 0.0], [3.921, 9.703, 0.0], [0.0, 4.158, 0.0], [0.0, 9.703, 0.0], [0.0, 0.0, 1.96], [0.0, 5.545, 1.96], [3.921, 0.0, 1.96], [3.921, 5.545, 1.96], [5.881, 6.931, 1.96], [5.881, 1.386, 1.96], [1.96, 6.931, 1.96], [1.96, 1.386, 1.96], [1.96, 2.772, 3.921], [1.96, 8.317, 3.921], [5.881, 2.772, 3.921], [5.881, 8.317, 3.921], [0.0, 9.703, 3.921], [0.0, 4.158, 3.921], [3.921, 9.703, 3.921], [3.921, 4.158, 3.921], [3.928, 5.528, 5.933], [3.876, -0.016, 5.84], [0.002, 5.548, 5.852], [-0.017, 0.019, 5.924], [1.944, 1.392, 5.88], [1.976, 6.896, 5.851], [5.836, 1.377, 5.893], [5.895, 6.93, 5.897], [3.93, 9.58, 7.705], [7.834, 4.277, 7.823], [1.898, 2.798, 7.811], [5.851, 2.891, 7.757], [0.064, 9.698, 7.868], [5.954, 8.3, 7.903], [3.831, 4.229, 7.981], [1.934, 8.173, 7.886], [4.101, 0.117, 9.452], [1.966, 1.333, 9.736], [6.595, 6.786, 9.71], [5.81, 1.625, 9.82], [7.01, 9.121, 10.001], [1.364, 7.026, 10.069], [6.878, 4.074, 10.299], [3.597, 5.213, 10.237], [7.654, 0.189, 10.327], [2.011, 9.685, 10.34], [4.785, 9.477, 11.046], [5.442, 5.713, 11.385], [1.597, 5.06, 11.336], [1.301, 2.873, 11.57], [6.918, 1.761, 11.951], [6.296, 7.926, 12.095], [7.334, 10.143, 12.256], [1.33, 0.651, 12.206], [4.073, 0.975, 12.328], [1.06, 8.037, 12.296], [3.611, 7.311, 12.392], [7.62, 6.163, 12.399], [2.953, 9.768, 12.687], [7.48, 3.994, 12.821], [3.722, 4.264, 12.882], [5.236, 9.804, 13.257], [5.847, 6.004, 13.754], [1.594, 2.686, 13.74], [1.549, 5.85, 13.756], [5.891, 2.61, 13.816], [1.109, 9.862, 13.798], [6.971, 9.866, 14.747], [2.421, 0.554, 14.49], [2.316, 8.017, 14.592], [5.086, 8.027, 14.814], [5.219, 0.542, 14.75], [3.766, 2.383, 14.7], [3.708, 6.176, 14.817], [3.648, 9.839, 15.04], [5.044, 4.289, 15.12], [7.657, 7.582, 15.06], [7.808, 1.019, 15.126], [2.518, 4.266, 15.222], [7.7, 4.342, 15.349], [1.827, 6.226, 16.223], [1.592, 9.862, 16.075], [1.914, 2.326, 16.248], [5.598, 6.192, 16.225], [5.402, 9.828, 16.399], [5.672, 2.387, 16.201], [7.63, 6.118, 17.497], [7.554, 9.836, 17.378], [7.666, 2.467, 17.485], [3.642, 8.003, 17.407], [3.682, 0.575, 17.315], [3.741, 4.305, 17.596], [6.281, 7.976, 17.468], [6.299, 0.599, 17.472], [6.26, 4.287, 17.476], [1.067, 8.012, 17.463], [1.104, 0.562, 17.537], [1.23, 4.299, 17.492], [5.61, 6.137, 18.682], [5.626, 9.828, 18.719], [5.632, 2.438, 18.676], [1.742, 6.19, 18.753], [1.718, 9.793, 18.734], [1.78, 2.434, 18.729], [3.673, 6.135, 20.02], [3.67, 9.818, 20.073], [3.737, 2.458, 20.073], [7.59, 7.993, 19.899], [7.656, 0.587, 19.888], [7.658, 4.323, 19.92], [2.261, 8.0, 20.128], [2.431, 0.603, 19.848], [2.331, 4.265, 19.948], [4.997, 7.982, 19.889], [5.034, 0.587, 19.889], [5.105, 4.284, 19.97], [1.655, 6.011, 21.31], [1.588, 10.072, 21.279], [1.669, 2.359, 21.292], [5.778, 6.161, 21.118], [5.822, 9.827, 21.111], [5.932, 2.389, 21.096]]}}], "notes_on_the_results": {"notes": ["in all of its cells the two crystals have mixed, so the interface isn't abrupt: the barrier there is that of the mixed layer found, and not of the contact's own crystal and face, and the interface energy includes the heat of that reaction, as far as this thin cell and short search let it go", "the search could add or remove atoms at the chemical potentials given, as if from a reservoir, and the interface energy includes what that gained; had the two crystals been their only source, with pure elements left over, the same cells would give −0.49 J/m², or less if those elements reacted in turn", "the learned potential has no spin; in r²SCAN the moments were started parallel, and some may have turned over; no other start was tried, though another order may lie lower, and the real crystal may be antiferromagnetic or nonmagnetic"]}, "run_times": ["structure search with the learned potential PET-MAD, 5 runs (202 to 244 atoms): 771 to 1,493 s each on 16 vCPUs (AMD EPYC, Intel Xeon).", "r²SCAN relaxation in our DFT code, 4 runs (202 to 244 atoms): 479 to 752 s each on 60 vCPUs (AMD EPYC).", "r²SCAN single point in our DFT code (206 atoms): 10,780 s on 60 vCPUs (AMD EPYC).", "r²SCAN single point in our DFT code, 3 runs (202 to 244 atoms): 369 to 766 s each on 60 vCPUs (AMD EPYC).", "r²SCAN relaxation of the bulk contact, strained and unstrained, in our DFT code, 4 runs (6 atoms): 73 to 236 s each on 4 vCPUs (AMD EPYC)."]}